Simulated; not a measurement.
{"formula": "NaLuSiO4", "space_group": "Pnma", "property": "relaxed structure and formation energy", "method": {"name": "r²SCAN", "program": "dft", "known_error": "On oxides and halides in our tests, it missed measured formation enthalpies by 0.07 eV per atom and volumes by 1% on average. Its competing phases and elements may have used any of our builds. Put on one zero, their energies agreed within 0.13 meV per atom in nine of ten, but about one magnetic run in fifty ended in another state."}, "notes": ["A learned potential took the relaxation's first steps, and DFT finished it. No distortion of lower symmetry was looked for, except any that an order of spins or orbitals brings, so the crystal may be unstable against one.", "The hull is built from a list of measured and predicted phases of these elements, in the same method. Most of those were relaxed by a learned potential and then loosely by DFT, which in a few left the potential's cell as it was.", "A label such as O1 counts that element's sites, in the structure's order.", "The formation energy is relative to bcc Na, hcp Lu (ferromagnetic in r²SCAN, unlike the real metal; the moments lower that metal by about 25 meV per Lu atom), diamond Si and O₂ molecules.", "The gap in r²SCAN is typically 20 to 30% too narrow, by our tests."], "structure": {"cell": {"a": 11, "b": 6.308, "c": 5.095}, "sites": [["Na", "4a", 0, 0, 0], ["Lu", "4c", 0.2206, 0.25, 0.4977], ["Si", "4c", 0.3996, 0.25, 0.0593], ["O", "4c", 0.0388, 0.25, 0.3355], ["O", "4c", 0.3862, 0.25, 0.7449], ["O", "8d", 0.1729, 0.5496, 0.7016]], "relaxed_in": "r²SCAN", "before_relaxation": {"source": "a calculated one from the Alexandria database", "space_group": "Pnma", "cell": {"a": 11.058, "b": 6.343, "c": 5.14}, "sites": [["Na", "4a", 0, 0, 0], ["Lu", "4c", 0.2207, 0.25, 0.4955], ["Si", "4c", 0.3984, 0.25, 0.0568], ["O", "4c", 0.0387, 0.25, 0.341], ["O", "4c", 0.3839, 0.25, 0.7422], ["O", "8d", 0.1746, 0.5492, 0.7001]]}}, "values": {"formation_energy_eV_per_atom": -3.202, "energy_above_hull_meV_per_atom": 0, "cohesive_energy_eV_per_atom": 6.26, "band_gap_eV": 4.96, "gap_is_direct": true, "least_direct_gap_eV": 4.96, "density_g_per_cm3": 5.45, "volume_Å3_per_atom": 12.63, "magnetic_order": "none", "dimensions_of_bonding": 3, "is_polar": false, "nearest_neighbours_Å": {"Si–O": 1.61, "Lu–O": 2.16, "Na–O": 2.36}, "neighbours": {"Na": "6 O (2 at 2.36, 2 at 2.37 and 2 at 2.46 Å)", "Lu": "6 O at 2.16 to 2.29 Å", "Si": "4 O (1 at 1.61, 1 at 1.62 and 2 at 1.66 Å) [SiO₄ tetrahedron, angles 99 to 115°]", "O1": "1 Si at 1.62 Å, 1 Lu at 2.16 Å and 2 Na at 2.36 Å", "O2": "1 Si at 1.61 Å, 1 Lu at 2.21 Å and 2 Na at 2.37 Å", "O3": "1 Si at 1.66 Å, 2 Lu at 2.22 and 2.29 Å and 1 Na at 2.46 Å"}, "shortest_distances_of_other_pairs_Å": {"Na–Si": 2.96, "Lu–Si": 2.98, "Na–Na": 3.15, "Na–Lu": 3.45, "Si–Si": 3.9}, "lowest_mixture_of_other_formulas": [{"formula": "Na3LuSi2O7", "space_group": "P6_3/m", "share_of_atoms": 0.619, "formation_energy_eV_per_atom": -2.895, "structure_is_from": "the Materials Project"}, {"formula": "Lu2SiO5", "space_group": "C2/c", "share_of_atoms": 0.381, "formation_energy_eV_per_atom": -3.62, "structure_is_from": "the Materials Project"}], "energy_above_that_mixture_meV_per_atom": -31}, "notes_on_the_results": {"notes": ["Through its 6 O, Na shares edges with 2 Na, 2 Lu and 2 Si, and corners with 4 Lu and 2 Si. Through its 6 O, Lu shares edges with 2 Na and 1 Si, and corners with 4 Na, 4 Lu (Lu–O–Lu 131°) and 4 Si. Through its 4 O, Si shares edges with 2 Na and 1 Lu, and corners with 2 Na and 4 Lu.", "Learned potentials relaxed some other structures of this formula and put them higher, and DFT didn't calculate them, so one may still be lower. The nearest is in space group I4/m, and is estimated to lie about 45 meV per atom higher.", "The relaxed crystal is itself among the listed phases, one built by analogy with a form of NaYSiO₄.", "No moments survive from a start with parallel spins.", "The band gap is direct, at Γ."]}, "run_times": {"relaxation_and_ground_state": ["The learned potential PET-MAD, first guess at the structure, which DFT may not use (28 atoms): 13 s on 4 vCPUs (AMD EPYC).", "r²SCAN single point (28 atoms, 36 k-points, spin-polarised): 38 s on 4 vCPUs (Intel Xeon).", "r²SCAN single point (28 atoms, 120 k-points): 9 s on 16 vCPUs (AMD EPYC).", "r²SCAN relaxation (28 atoms, 36 k-points, 5 steps): 8 s on 16 vCPUs (AMD EPYC).", "r²SCAN single point with band energies (28 atoms, 36 k-points, bands at 66 k-points): 21 s on 16 vCPUs (Intel Xeon).", "r²SCAN single point with band energies (28 atoms, 36 k-points, bands at 4 k-points): 21 s on 4 vCPUs (Intel Xeon).", "Together these used 15 vCPU-minutes."]}}